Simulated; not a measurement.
{"formula": "TlPbPSe4", "space_group": "Pna2_1", "property": "refractive index and optical absorption", "method": {"name": "r²SCAN+rVV10 by independent particles, moved to HSE06's gap, without excitons, local fields, phonons or spin–orbit coupling", "program": "dft", "known_error": "In our tests on 54 crystals with direct gaps over 1.2 eV, it missed the refractive index measured below the gap by 3% on average, while Abbe numbers were about a quarter too high, and absorption near the edge was often only half the measured."}, "notes": ["If p, d or f levels of Tl and Pb form a band edge, spin–orbit coupling mixes them, which can brighten a weak or forbidden transition, though not one that parity forbids, and can shrink the spread between polarisations.", "The onsets share the error of HSE06's gap. In our tests on 150 semiconductors to which it gave 1 to 4 eV, HSE06 missed the measured gap by 0.3 eV on average, and was up to about 1 eV too narrow in ionic ones.", "The remaining notes are on the crystal's structure and ground state.", "With spin–orbit coupling a gap in r²SCAN+rVV10 is usually too narrow, so it needn't be nearer the real one than the gap without."], "caution": "Some of these results are doubtful; see the notes after them.", "values": {"refractive_index_at_long_wavelengths": 2.91, "electronic_permittivity": 8.49, "refractive_index_at_589_nm": 3.35, "refractive_index_at_589_nm_by_polarisation": {"along a": 3.3, "along b": 3.36, "along c": 3.38}, "birefringence_at_long_wavelengths": 0.057, "birefringence_at_589_nm": 0.088, "abbe_number": null, "onset_of_direct_absorption_at_1_per_μm_eV": 2.19, "onset_above_band_gap_eV": 0.37, "onset_of_direct_absorption_at_10_per_μm_eV": 2.74, "direct_absorption_at_589_nm_per_μm": 0.46, "efficiency_of_an_ideal_solar_cell_0.5_μm_thick_by_direct_absorption_percent": 15.6}, "structure": {"cell": {"a": 12.956, "b": 8.725, "c": 6.951}, "sites": [["Tl", "4a", 0.1143, 0.1289, 0], ["Pb", "4a", 0.1277, 0.6164, 0.033], ["P", "4a", 0.1515, 0.3728, 0.4852], ["Se", "4a", 0.0495, 0.1702, 0.4887], ["Se", "4a", 0.061, 0.5887, 0.4621], ["Se", "4a", 0.2491, 0.3768, 0.7457], ["Se", "4a", 0.2398, 0.858, 0.7416]], "relaxed_in": "r²SCAN+rVV10", "starting_structure": "a guess, made by putting other elements into another crystal's structure, and relaxing or resizing it with learned potentials"}, "ground_state": {"method": "r²SCAN+rVV10", "program": "dft", "energy_above_hull_meV_per_atom": 0, "magnetic_order": "none"}, "notes_on_the_results": {"notes": ["Every transition is moved up by 0.40 eV, which makes the least direct gap 1.82 eV, as in HSE06. That is also its band gap.", "The transition across r²SCAN+rVV10's least direct gap, at Γ, is forbidden or nearly so: its Kane energy 2|p|²/m is under 0.01 eV. The first transition at that point whose mean Kane energy is 1 eV or more lies 0.96 eV higher.", "Direct absorption that is under 1 per μm, but can still matter in a thick piece, begins at the least direct gap of 1.82 eV.", "Some polarisation reaches 1 per μm at 2.10 eV, and at 2.36 eV all of them do, a spread of 0.27 eV. By axis, it is first reached at 2.36 eV along a, 2.34 eV along b and 2.10 eV along c.", "Up to 9 eV, the mean ε₂, smoothed, has peaks of 14 at 4.4 eV and 4.8 at 8.2 eV.", "Light of 589 nm lies above the direct gap, so the index there is the real part of a complex one, which we haven't tested and which can change fast with the wavelength. The mean index rises by 0.4632 from 656 to 486 nm, for an Abbe number of 5.1, which doesn't count, since the crystal absorbs at or near those wavelengths.", "Sunlight (AM1.5G) offers 19.1 mA/cm² above the band gap of 1.82 eV, of which a film 500 nm thick on a mirror, with no reflection at its front, absorbs 11.3. With only the radiative loss of a perfect absorber with that gap, a film's efficiency would be 15.6%.", "Spin–orbit coupling, which is left out, narrows the least direct gap by 0.14 eV, and may move the onsets by as much.", "The remaining notes are on the crystal's structure and ground state.", "The ground state's band edges weren't searched for again with spin–orbit coupling, so its gap with that may be too wide.", "Spin–orbit coupling narrows the gap in r²SCAN+rVV10 little, if at all. In our tests on such compounds of Pb, Bi or Po, that gap was typically 20 to 30% narrower than HSE06's, which may itself be too wide."]}, "run_times": {"this_property": ["HSE06 single point with band energies (28 atoms, 18 k-points, bands at 1 k-point): 4.1 min on 32 vCPUs (AMD EPYC).", "r²SCAN+rVV10 single point with independent-particle optics, 2 runs (28 atoms, 24 k-points): 23 s (1 k-point for the optics, 43 empty bands) and 7.9 min (139 empty bands) on 16 vCPUs (AMD EPYC).", "Together these used 4.4 vCPU-hours."]}}